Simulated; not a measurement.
{"formula": "Nd(OH)3", "space_group": "P6_3/m", "property": "band gap", "method": {"name": "HSE06, without phonons or spin–orbit coupling", "program": "our DFT code"}, "notes": ["Real 4f levels can lie within the gap, and absorb light below it.", "The remaining notes are on the crystal's structure and ground state.", "Nd is calculated as trivalent, with its 4f electrons held in the core, so their moment and levels are left out. Its PAW file is pslibrary's, regenerated with an added f projector that was set by agreement with VASP."], "caution": "The crystal's structure or ground state is in some doubt; see the notes after the results.", "structure": {"cell": {"a": 6.446, "c": 3.727}, "sites": [["Nd", "2c", "1/3", "2/3", 0.25], ["O", "6h", 0.3926, 0.082, 0.25], ["H", "6h", 0.2752, 0.1326, 0.25]], "relaxed_in": "r²SCAN", "starting_structure": "a calculated one from the Materials Project"}, "values": {"band_gap_eV": 5.41, "gap_type": "direct", "valence_top_at": "Γ", "conduction_bottom_at": "Γ", "least_direct_gap_eV": 5.41}, "ground_state": {"method": "r²SCAN", "program": "our DFT code", "energy_above_hull_meV_per_atom": 0, "band_gap_eV": 4.29, "magnetic_order_without_4f_moments": "none"}, "notes_on_the_results": {"notes": ["The remaining notes are on the crystal's structure and ground state.", "Learned potentials relaxed some other structures of this formula and put them higher, and DFT didn't calculate them, so one may still be lower."], "on_the_method": {"known_error": "In our tests on crystals other than halides to which it gave 4 to 6 eV, HSE06 missed 14 measured band gaps by 0.4 eV on average, nearly always too narrow, and 28 edges of absorption by as much, either way."}}, "run_times": {"this_property": ["Our DFT code, HSE06 single point with band energies (14 atoms, 45 k-points, bands at 1 k-point): 13 s on 16 vCPUs (AMD EPYC)."]}}